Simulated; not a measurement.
{"formula": "KI", "space_group": "Fm-3m", "property": "the gap and the moments in a hybrid functional", "method": {"name": "a hybrid functional, starting from the crystal as relaxed in r²SCAN+rVV10", "program": "dft", "settings": {"hybrid": "PBE0"}, "run_in": "PBE0", "as_run": ["The DFT code calculated the crystal as relaxed in r²SCAN+rVV10, with no atom moved, in PBE0, which has 25% exact exchange at every range, with the rest of exchange and correlation from PBE."], "in_general": "Bands and any moments are made self-consistent in the hybrid from the ground state's magnetic order, with atoms held and without spin–orbit coupling. The less a crystal screens, the more exact exchange it needs. In our tests against 125 nonmagnetic solids' measured gaps, HSE06 was mostly nearer where PBE0 gave under 5 eV, which averaged 0.5 too wide. PBE0 was nearer above. Beyond 6.5 eV both fell short. The DFT code gives the levels and the moments, and our own scripts find the band edges among them.", "caveats": ["Spin–orbit coupling, which is left out, may narrow this gap. In our tests on 207 iodides, pooled over methods from PBE and r²SCAN to hybrids and G₀W₀, it took 0.2 eV off the gap in the median, and up to 0.5."]}, "notes": ["The DFT code calculated the crystal as relaxed in r²SCAN+rVV10, with no atom moved, in PBE0, which has 25% exact exchange at every range, with the rest of exchange and correlation from PBE."], "structure": {"cell": {"a": 7.006}, "sites": [["K", "4a", 0, 0, 0], ["I", "4b", 0.5, 0.5, 0.5]], "relaxed_in": "r²SCAN+rVV10", "starting_structure": "a measured one from the Crystallography Open Database"}, "values": {"band_gap_by_PBE0_in_eV": 5.72}, "notes_on_the_results": {"notes": ["Band gap (PBE0): 5.72 eV, direct, at Γ. Spin–orbit coupling, which is left out, may narrow this gap. In our tests on 207 iodides, pooled over methods from PBE and r²SCAN to hybrids and G₀W₀, it took 0.2 eV off the gap in the median, and up to 0.5. r²SCAN+rVV10's own gap is 4.58 eV, and direct."]}, "run_times": {"this_calculation": ["PBE0 single point (2 atoms, 4×4×4 k-mesh): 2 s on 16 vCPUs (Intel Xeon)."]}}